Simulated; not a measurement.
{"formula": "KOs2O6", "space_group": "Fd-3m", "property": "electric field gradients and quadrupole couplings", "method": {"name": "r²SCAN", "program": "dft", "known_error": "These runs use the DFT code's usual PAW data, as the ground state did."}, "notes": ["The gradients are for atoms at rest. Vzz is the tensor's principal value of largest size. A coupling is the size of eQVzz/h, for the isotope's tabulated quadrupole moment Q (Stone, IAEA, INDC(NDS)-0833, 2021).", "Spin–orbit coupling is left out, which can move the gradients at and beside Os. In our tests it moved some heavy elements' by next to nothing, and Bi's in Bi₂Se₃ by over half.", "We haven't compared a gradient at Os with measurement, so the known error doesn't cover it.", "The gradient at Os depends on how its open d shell is filled, which spin–orbit coupling, left out here, can change. In our tests on four salts of Fe with nearly degenerate d orbitals, the splittings were mostly 1.6 to 3 times too large.", "The remaining notes are on the crystal's structure and ground state.", "A real form can lie above another if it is made at high pressure or temperature. DFT can also misrank two forms, as r²SCAN puts rutile above anatase, and hcp Co above bcc.", "Without a U, r²SCAN can turn an insulating oxide or halide with moments into a metal.", "The magnetic orders were compared without spin–orbit coupling, which is strong on Os, and can change which is lowest.", "r²SCAN can give a metal moments that are too large, or that the real one lacks, and can choose the wrong order."], "caution": "Some of these results are doubtful; see the notes after them.", "values": {"sites": {"K": {"Vzz_1e21_V_per_m2": -0.89, "asymmetry": 0.96, "isotope": "39K", "quadrupole_coupling_size_MHz": 1.29, "highest_NQR_line_MHz": 0.739}, "Os": {"Vzz_1e21_V_per_m2": -7.34, "asymmetry": 0.28, "Vzz_axis": "along ⟨111⟩", "isotope": "189Os", "quadrupole_coupling_size_MHz": 153, "highest_NQR_line_MHz": 77.2}, "O": {"Vzz_1e21_V_per_m2": 7.12, "asymmetry": 0.28, "isotope": "17O", "quadrupole_coupling_size_MHz": 4.41, "highest_NQR_line_MHz": 1.3}}}, "structure": {"origin_choice": 2, "cell": {"a": 10.088}, "sites": [["K", "8a", 0.125, 0.125, 0.125], ["Os", "16d", 0.5, 0.5, 0.5], ["O", "48f", 0.433, 0.125, 0.125]], "relaxed_in": "r²SCAN", "starting_structure": "a measured one from the Crystallography Open Database"}, "ground_state": {"method": "r²SCAN", "program": "dft", "energy_above_hull_meV_per_atom": 20, "magnetic_order": "antiferromagnetic"}, "notes_on_the_results": {"notes": ["By Löwdin's projections in the DFT code, Os's d orbitals hold 5.70 electrons, and dxy + dx²−y² − (dxz + dyz)/2 − dz² is −0.08, with z along the axis of Vzz. These counts move charge from anions to cations, so they compare only between sites with like neighbours, and to about 0.03 electron. A positive imbalance makes Vzz more positive, but uneven p orbitals, which aren't counted, often outweigh it.", "At K and O, a coarser mesh of k-points may change the gradient by up to a quarter, or by 0.04 × 10²¹ V/m² where it is small.", "The gradients are those of the magnetic state, whose order, uneven filling of the orbitals or slight distortion can give a site a gradient or an asymmetry that the structure's symmetry forbids. Where it makes a site's atoms differ, the largest is given. Vzz runs from +5.61 to +7.12 at O. An NQR line leaves out the hyperfine field of that order, which would split it.", "Where the asymmetry is near 1, Vzz's sign and axis say little.", "The remaining notes are on the crystal's structure and ground state.", "The crystal lies 20 meV per atom above another structure of this formula, one from the Materials Project in space group P-1.", "In its magnetic order, a distortion shifts atoms by up to 0.09 Å, which is averaged out in the structure that is given.", "Spin–orbit coupling takes the ground state's density of states at the Fermi level from 0.25 to 0.33 per eV per atom."]}, "run_times": {"this_property": ["r²SCAN single point with electric field gradients (36 atoms, 192 k-points, spin-polarised): 35 s on 16 vCPUs (Intel Xeon).", "r²SCAN single point with electric field gradients on a coarser k-mesh as a check (36 atoms, 96 k-points, spin-polarised): 3.1 min on 4 vCPUs (Intel Xeon).", "r²SCAN single point (36 atoms, 245 k-points, spin-polarised): 2.4 min on 16 vCPUs (AMD EPYC).", "Together these used 60 vCPU-minutes."]}}